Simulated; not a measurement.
{"formula": "Sc3CrO6", "space_group": "R-3", "property": "the optical frequencies, with the atoms that move in each", "method": {"name": "lattice dynamics at Γ, starting from the crystal as relaxed in r²SCANh", "program": "our DFT code", "run_in": "r²SCANh", "as_run": ["Our DFT code calculated the vibrations at Γ from displacements in r²SCANh, for the relaxed crystal, in its magnetic order and averaged over that order's domains. The force constants come from a coarser k-mesh than usual, on which soft polar vibrations come out too soft."], "in_general": "The harmonic frequencies at the zone centre of the primitive cell are calculated in the ground state's own method and magnetic order, for a metal or an insulator. They leave out the longitudinal shift, anharmonicity and the rest of the zone, so they can't show that a crystal is stable. Against 15 or more crystals' measurements, r²SCAN's and HSE06's highest frequency was typically 2 or 3% off, more if soft. Our DFT code gives the force constants, or VASP the forces on displaced atoms, from which our own scripts take them. The scripts impose the crystal's symmetry and the acoustic sum rule, and find the modes."}, "notes": ["Our DFT code calculated the vibrations at Γ from displacements in r²SCANh, for the relaxed crystal, in its magnetic order and averaged over that order's domains. The force constants come from a coarser k-mesh than usual, on which soft polar vibrations come out too soft."], "structure": {"cell": {"a": 8.754, "c": 10.202}, "sites": [["Sc", "18f", 0.0427, 0.2673, 0.2049], ["Cr", "3a", 0, 0, 0], ["Cr", "3b", 0, 0, 0.5], ["O", "18f", 0.0249, 0.2084, 0.4009], ["O", "18f", 0.0273, 0.1866, 0.8788]], "relaxed_in": "r²SCANh", "starting_structure": "a calculated one from the Alexandria database"}, "values": {"lowest_optical_vibration_at_Γ_in_cm⁻¹": 169, "highest_vibration_at_Γ_without_the_longitudinal_shift_in_cm⁻¹": 711}, "notes_on_the_results": {"notes": ["Optical vibrations at Γ in cm⁻¹, each with the element that has the largest share of its kinetic energy: 169 (×2, 58% Sc), 179 (52% Sc), 220 (91% Sc), 228 (×2, 41% Cr), 241 (×2, 89% Sc), 250 (66% Sc), 259 (93% Sc), 279 (×2, 53% O), 293 (61% Cr), 321 (×2, 44% O), 322 (×2, 62% O), 329 (66% O), 335 (×2, 45% Sc), 343 (52% O), 356 (67% O), 370 (×2, 56% O), 376 (×2, 66% O), 389 (88% O), 397 (×2, 67% Sc), 409 (91% O), 410 (×2, 65% O), 411 (72% O), 428 (64% O), 429 (×2, 85% O), 441 (×2, 60% O), 444 (83% O), 455 (97% O), 478 (×2, 77% O), 483 (61% O), 520 (×2, 94% O), 542 (74% O), 544 (×2, 90% O), 577 (×2, 99% O), 610 (96% O), 645 (×2, 90% O), 648 (×2, 97% O), 676 (96% O), 711 (97% O). In a polar crystal these are the transverse frequencies.", "Each element's frequency in cm⁻¹, if one of its atoms moved in every primitive cell, all in step, with the other atoms held, as a root mean square over sites and directions: Sc 314, Cr 350 and O 473. The root mean square of all the frequencies at Γ, with the three acoustic ones as zero, is 419 cm⁻¹."]}, "run_times": {"this_calculation": ["Our DFT code, r²SCANh finite-difference Γ-point phonons with their ground state (40 atoms, 2×2×2 k-mesh, spin-polarised): 3.3 h on 32 vCPUs (AMD EPYC)."]}}